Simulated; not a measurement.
{"what": "Modifying a surface, as before an etch: added H, on bare Si₀.₅Ge₀.₅(100), with buckled dimers (p(2×2))", "coverage": "8 H atoms in the cell, which is 6.5 per nm², or 1 for each (1×1) cell of the unreconstructed face", "series": "The coverage changes, through 2, 4, 6, 8, 10, 12 and 16 in the cell.", "method": "Plane-wave PAW DFT in our DFT code, with a smooth cutoff centred on 570 eV, a Γ-centred 3×3 mesh, a dipole correction, and Gaussian smearing of 0.02 eV, extrapolated to zero. Slabs and gases were relaxed in r²SCAN+rVV10. RPBE, rev-vdW-DF2 and HSE06 are single points on the r²SCAN+rVV10 structures and lattice, and of those only rev-vdW-DF2 has dispersion. The cell keeps the untreated lattice, so a modified layer can be strained. Energies have no zero-point, thermal or spin–orbit terms, and none is a barrier. Each slab's energy had a search for lower electronic states, spin-polarised ones included (a lighter one in HSE06). Each gas is the lowest of a few shapes, in each functional's own lowest spin, which needn't be the measured ground state.", "starting_surface": "Ge₂₈H₁₆Si₂₈, over 122.5 Å². The slab was cut from the bulk crystal, with 7 atomic layers and an H-capped back. The lowest 2 layers and their H are held. The alloy is one random arrangement, with each layer half Ge and every dimer Si–Ge, whereas Ge gathers at a real face.", "search": "Basin hopping with short anneals, on the learned potentials PET-MAD-XS and PET-MAD-S (1.6), which have no spin, tried 6,370 structures, with the added atoms on the surface, in its bonds and beneath it. The surface's own atoms could move, but none was added or lost. A structure didn't count if a molecule had come off (but for a hydride that hydrogen bonds hold), if two like added atoms had bonded, if one lay among the held atoms, or if it stood over 6 Å above the starting top. Nor did a plain overlayer beneath which Si and Ge had changed places, though in r²SCAN+rVV10 two such exchanges together lowered the bare face's mean reaction energies with H, F, Cl and Br by 1 to 14% (0.06 to 0.77 eV a cell). DFT calculated 16 of them and relaxed 2, with PET-MAD-S choosing the optimiser's steps. The lowest in this cell needn't be the real surface's form, nor one that it can reach.", "known_errors": "This kind's check against measurements passed for structures, and missed for energies and levels. In r²SCAN+rVV10, 25 bond lengths of adatoms on metals, Si and Ge were off by a mean 1.3% (0.03 Å), and the commonest site was right in all 30 layers, though for I on Ni(100) the lowest structure was a rebuilt one, and not the measured overlayer. It overbound H, O, Cl and I on metals by a mean 12% of the bond to the free atom (0.41 eV in 14 cases, against a mark of 8%), and by 28% in the four with a halogen. On those 14, rev-vdW-DF2 erred by 12% and RPBE by 5%. They take the lowest calculated coverage, which can be below the measured one. In r²SCAN+rVV10, eight changes of a work function, ionisation energy or electron affinity were off by a mean 38% (0.51 eV, against a mark of 25%), and 11 of 12 measured signs were right. The largest error was 87% (2.6 eV), for O on diamond, where the search found a rebuilt layer that the real surface needn't have. No binding energy was checked on a semiconductor. Against nine measured enthalpies of reactions among main-group gases, the bare electronic energies were off by a mean 2% (0.16 eV) in r²SCAN+rVV10, 8% in RPBE, 5% in rev-vdW-DF2 and 2% in HSE06. Against four of tungsten's fluorides, which also lack spin–orbit coupling, r²SCAN+rVV10 overbound by a mean 7% (0.9 eV). Removal energies haven't been checked against measurements, and aren't etch rates. They can jump by several eV between coverages, with how well the hole heals. Of about 1,600 whose remaining atoms another calculation also reached, a fifth were over 10% lower with the rest in its lowest known form. RPBE's removal energies can be far below the others'. In one test each on Si, TiN and HfO₂, relaxing the slabs in RPBE at its own volume raised them by 1, 5 and 19% (up to 0.65 eV), which closed under a fifth of that difference. A second search, twice as hard and from another seed, ended over 0.05 eV a cell above or below the first in 3 of 78 plain overlayers, and in 33 of 76 rebuilt layers. Those 33 differed by a median 3% of the mean reaction energy (0.04 eV), and four by over 10%. On the same structures and one k-point, VASP differed from our DFT code by a mean 0.7% in both 173 reaction energies (0.01 eV) and 100 removal energies (0.03 eV).", "lowest_structure_in_r²SCAN+rVV10": "The added atoms lie on the surface, and break none of its back bonds.", "reaction_energies_eV (negative is downhill)": [{"reaction": "1/2 H₂(g) → H(surface)", "mean_from_the_starting_surface": {"r²SCAN+rVV10": -0.85, "RPBE": -0.6, "rev-vdW-DF2": -0.67, "HSE06": -0.85}, "methods_on_its_sign": "they agree", "mean_from_6_to_8_in_the_cell": {"r²SCAN+rVV10": -0.9, "RPBE": -0.64, "rev-vdW-DF2": -0.71, "HSE06": -0.9}}, {"reaction": "H(g) → H(surface)", "mean_from_the_starting_surface": {"r²SCAN+rVV10": -3.19, "RPBE": -2.89, "rev-vdW-DF2": -3.1, "HSE06": -3.12}, "methods_on_its_sign": "they agree"}], "taking_off_an_atom": {"about": "The energy to take one atom of the surface into the gas, alone or with ligands from within 5 Å. PET-MAD-S ranked up to 12 unlike atoms that have enough within that reach, mostly with only their own and the nearest others, and DFT relaxed what the easiest of those left behind. That had no further search, so each value is an upper bound on its reaction's energy in this cell. A lone atom was taken from a modified site. Bonds and moves are net changes, since a like atom can drop into the hole. Only these products were tried.", "from_this_surface": [{"leaves_as": "SiH(g)", "its_unpaired_electrons_in_r²SCAN+rVV10": 1, "energy_eV": {"r²SCAN+rVV10": 6.18, "RPBE": 5.18, "rev-vdW-DF2": 5.57, "HSE06": 5.97}, "methods_on_the_sign": "they agree", "bonds_cut": {"Ge–Si": 2, "Si–Si": 1, "Si–H": 1, "Ge–H": 1}, "net_bonds_gained_by_the_rest": {"Si–H": 1}, "its_ligands": "It had 1 of its 1 ligand, but by the net change it left 1 of those behind, and took 1 from other atoms.", "atoms_tried": 10, "largest_move_of_the_rest_Å": 1.93}, {"leaves_as": "GeH(g)", "its_unpaired_electrons_in_r²SCAN+rVV10": 1, "energy_eV": {"r²SCAN+rVV10": 5.93, "RPBE": 4.77, "rev-vdW-DF2": 5.34, "HSE06": 5.79}, "methods_on_the_sign": "they agree", "bonds_cut": {"Ge–Ge": 2, "Ge–Si": 1}, "its_ligands": "It had 1 of its 1 ligand already.", "atoms_tried": 10, "largest_move_of_the_rest_Å": 1.14, "with_the_rest_in_its_lowest_known_form": {"about": "Another calculation reached a lower structure of the remaining atoms, by taking GeH off the surface with added H (8 in the cell), in another structure of that surface. Getting there from this one may take several hops, which weren't calculated.", "energy_eV": {"r²SCAN+rVV10": 5.74, "RPBE": 4.55, "rev-vdW-DF2": 5.1, "HSE06": 5.59}}}, {"leaves_as": "SiH₄(g)", "its_unpaired_electrons_in_r²SCAN+rVV10": 0, "energy_eV": {"r²SCAN+rVV10": 4.23, "RPBE": 2.73, "rev-vdW-DF2": 3.24, "HSE06": 4.03}, "methods_on_the_sign": "they agree", "bonds_cut": {"Ge–Si": 3, "Ge–H": 3}, "its_ligands": "It had 1 of its 4 ligands, and took 3 from other atoms.", "atoms_tried": 10, "largest_move_of_the_rest_Å": 0.6}, {"leaves_as": "GeH₄(g)", "its_unpaired_electrons_in_r²SCAN+rVV10": 0, "energy_eV": {"r²SCAN+rVV10": 5.36, "RPBE": 3.92, "rev-vdW-DF2": 4.47, "HSE06": 5.23}, "methods_on_the_sign": "they agree", "bonds_cut": {"Ge–Si": 3, "Ge–Ge": 1, "Ge–H": 2, "Si–H": 2}, "net_bonds_gained_by_the_rest": {"Si–Si": 2, "Ge–Si": -1}, "its_ligands": "It had none of its 4 ligands, and took 4 from other atoms.", "atoms_tried": 10, "largest_move_of_the_rest_Å": 1.99, "with_the_rest_in_its_lowest_known_form": {"about": "Another calculation reached a lower structure of the remaining atoms, by taking GeH₄ off the surface with added H (8 in the cell), in another structure of that surface. Getting there from this one may take several hops, which weren't calculated.", "energy_eV": {"r²SCAN+rVV10": 4.99, "RPBE": 3.47, "rev-vdW-DF2": 4.03, "HSE06": 4.84}}}], "from_the_starting_surface": [{"leaves_as": "Si(g)", "its_unpaired_electrons_in_r²SCAN+rVV10": 2, "energy_eV": {"r²SCAN+rVV10": 5.72, "RPBE": 4.77, "rev-vdW-DF2": 5.21, "HSE06": 5.53}, "methods_on_the_sign": "they agree", "bonds_cut": {"Ge–Si": 3}, "atoms_tried": 8, "largest_move_of_the_rest_Å": 0.72}, {"leaves_as": "Ge(g)", "its_unpaired_electrons_in_r²SCAN+rVV10": 2, "energy_eV": {"r²SCAN+rVV10": 5.24, "RPBE": 4.19, "rev-vdW-DF2": 4.74, "HSE06": 4.98}, "methods_on_the_sign": "they agree", "bonds_cut": {"Ge–Ge": 3, "Ge–Si": 1}, "net_bonds_gained_by_the_rest": {"Ge–Si": 1}, "atoms_tried": 8, "largest_move_of_the_rest_Å": 2.6}]}, "the_modified_layer": {"about": "All in r²SCAN+rVV10, as means over each group. For the surface's own atoms, two numbers are the values before and after the modification. Bonds are judged by distance. A back bond joins two of the starting surface's atoms, other than H and terminal groups, and counts as broken once it's 25% longer or another atom has gone into it. ICOHP (more negative for a stronger covalent bond, and not a bond energy) and the bond order ICOBI come from our DFT code's own, still provisional projection, and compare only between bonds of the same elements. Bader's charges are left out where their basins are in doubt. Löwdin's depend on the projection, and show only trends.", "added_atoms": [{"atoms": "4 H, bonded to 1 Ge", "height_over_those_Å": 1.44, "Bader_charge_e": -0.3, "Löwdin_charge_e": -0.01, "H–Ge": {"length_Å": 1.537, "ICOHP_eV": -6.07, "ICOBI": 0.93}}, {"atoms": "4 H, bonded to 1 Si", "height_over_those_Å": 1.39, "Bader_charge_e": -0.67, "Löwdin_charge_e": -0.05, "H–Si": {"length_Å": 1.493, "ICOHP_eV": -6.11, "ICOBI": 0.94}}], "lowest_and_highest_added_atom_over_the_starting_top_Å": [0.92, 1.06], "mean_distance_to_the_nearest_like_added_atom_Å": {"H": 3.52}, "the_surface's_atoms": [{"atoms": "4 Ge, bonded to 1 H of the added atoms", "rise_Å": -0.38, "Bader_charge_e": [0.03, 0.14], "change_of_Löwdin_charge_e": 0.18, "back_bonds_an_atom": {"before": 3.0, "kept": 3.0}, "kept_back_bonds": {"to": "Ge, Si", "length_Å": [2.488, 2.431], "ICOHP_eV": [-4.74, -5.16], "ICOBI": [0.896, 0.913]}}, {"atoms": "4 Si, bonded to 1 H of the added atoms", "rise_Å": 0.47, "Bader_charge_e": [0.03, 0.86], "change_of_Löwdin_charge_e": -0.06, "back_bonds_an_atom": {"before": 3.0, "kept": 3.0}, "kept_back_bonds": {"to": "Ge, Si", "length_Å": [2.382, 2.398], "ICOHP_eV": [-5.56, -5.32], "ICOBI": [0.984, 0.924]}}], "broken_back_bonds_in_the_cell": 0}, "levels_eV": {"about": "The edges are the highest filled and lowest empty levels on the mesh, from the vacuum over the top face. The whole slab's are often states of its untreated back, so the upper half's take only levels with a third or more of their weight above about the starting slab's middle, and can jump by 1 eV or more as a level crosses that share. They are a thin slab's, which may be surface states, and aren't the bulk's ionisation energy or electron affinity.", "edges": {"r²SCAN+rVV10": {"before": {"whole_slab": [-5.28, -4.82], "upper_half": [-5.28, -4.82]}, "after": {"whole_slab": [-5.04, -3.58], "upper_half": [-5.04, -3.58]}}, "HSE06": {"before": {"whole_slab": [-5.42, -4.61], "upper_half": [-5.42, -4.61]}, "after": {"whole_slab": [-5.25, -3.4], "upper_half": [-5.25, -3.4]}}}, "rise_of_the_vacuum_level_over_the_held_atoms'_potential": {"r²SCAN+rVV10": -0.32, "RPBE": -0.19, "rev-vdW-DF2": -0.19, "HSE06": -0.27}}, "other_structures": {"others_that_r²SCAN+rVV10_relaxed_to_within_0.01_to_0.2_eV_a_cell": 0, "some_with_other_sites_or_bonds (which needn't be the next lowest)": [{"r²SCAN+rVV10_energy_above_this_one_eV_a_cell": 0.89, "added_atoms": "5 H bonded to 1 Si; 3 H bonded to 1 Ge. Broken bonds of the surface's own: 1."}]}, "structure": {"about": "Relaxed in r²SCAN+rVV10, in Cartesian Å, and without its 48 deepest atoms.", "cell": [[11.067, 0.0, 0.0], [0.0, 11.067, 0.0], [0.0, 0.0, 29.0]], "added": ["H 8.19 2.98 12.60", "H 2.83 2.53 12.58", "H 2.66 8.53 12.56", "H 8.37 8.16 12.55", "H 10.87 5.65 12.53", "H 5.72 5.49 12.50", "H 5.35 0.05 12.50", "H 0.17 11.00 12.46"], "others": ["Ge 7.78 3.32 11.16", "Ge 3.26 2.18 11.14", "Si 10.52 6.05 11.13", "Ge 2.27 8.88 11.12", "Ge 8.80 7.78 11.12", "Si 6.07 5.08 11.11", "Si 4.99 0.46 11.11", "Si 0.51 10.59 11.07", "Ge 4.23 4.08 9.94", "Ge 6.83 1.44 9.93", "Ge 1.29 6.99 9.92", "Si 9.78 9.61 9.91", "Ge 9.63 4.24 9.85", "Si 6.99 6.84 9.84", "Si 4.08 9.78 9.84", "Si 1.46 1.29 9.82", "Si 5.54 8.31 8.64", "Ge 8.34 11.06 8.64", "Ge 2.73 5.49 8.61", "Si 0.04 2.76 8.58", "Ge 5.54 2.78 8.36", "Ge 11.05 8.33 8.36", "Si 8.28 5.54 8.35", "Si 2.77 11.06 8.35"]}, "run_times": ["r²SCAN+rVV10 relaxation of the starting surface in our DFT code, with other functionals' single points (72 atoms): 2,432 s on 16 vCPUs (Intel Xeon).", "r²SCAN+rVV10 relaxations of a gas in our DFT code, with other functionals' single points, 8 runs (1 to 5 atoms): 29 to 682 s each on 8 vCPUs (AMD EPYC, Intel Xeon).", "r²SCAN+rVV10 relaxations with the treatment undone, in our DFT code (72 atoms): 304 s on 16 vCPUs (AMD EPYC).", "r²SCAN+rVV10 relaxations of the surfaces that products leave behind, in our DFT code, with other functionals' single points, 3 runs (71 to 78 atoms): 2,920 to 19,768 s each on 16 vCPUs (AMD EPYC, AMD EPYC 9755, Intel Xeon).", "HSE06 single points in our DFT code, from r²SCAN+rVV10's states (71 atoms): 4,249 s on 32 vCPUs (AMD EPYC 9755).", "basin hopping on the learned potentials PET-MAD-XS and PET-MAD-S (1.6), 2 runs (80 atoms): 1,075 to 1,085 s each on 16 vCPUs (AMD EPYC).", "r²SCAN+rVV10 relaxations of a coverage's candidates in our DFT code, with other functionals' single points (80 atoms): 3,011 s on 16 vCPUs (Intel Xeon).", "HSE06 single points in our DFT code, from r²SCAN+rVV10's states, 2 runs (75 to 78 atoms): 42 to 138 s each on one H100."]}